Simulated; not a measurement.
{"step": "I2* → 2 I*", "face": "tetragonal MoSi₂(112)", "about": "Part of a network of reactions for the thermal atomic layer deposition of MoSi2 on itself. The slab was cut from the crystal at rev-vdW-DF2's lattice (a = 3.215, c = 7.867 Å), and is 8.3 Å thick, with its lowest 57% of atoms held and Si outermost. In rev-vdW-DF2 it had the lowest surface energy of 19 endings of 9 low-index faces that aren't polar, each in its smallest cell, at chemical potentials midway between those of the film's equilibria with its two neighbouring solids. In rev-vdW-DF2's tests of this slab with Cl, CO and an adatom, a finer k-mesh than the energies' moved an energy of adsorption by up to 0.02 eV (1.8%), a wider cell (where the site was the same) by 0.03 eV (2.3%), and more held layers by 0.09 eV (7.4%), where the percentages are of those energies' mean size. Its outer atoms shift off their symmetric places, in patterns that lie within 0.02 eV a cell of one another. The film is taken to be this form of the crystal, though it may grow in another, or be amorphous.", "method": "Plane-wave PAW DFT in our DFT code. rev-vdW-DF2 made the structures and vibrations, from starts that learned potentials proposed, and r²SCAN+rVV10, optB88-vdW and RPBE are single points on those structures. optB88-vdW is close kin to rev-vdW-DF2, so their agreement shows little, and RPBE has no dispersion, so it binds large fragments too weakly. A star marks what is adsorbed. Each fragment is alone in its cell on a clean face, where a film that grows is crowded and rough. Energies are electronic, with no zero-point energy unless they say so. The slab is Mo24Si60, with its lowest 48 atoms held, in a cell of 1.24 nm² by 27.5 Å, with a dipole correction. Its k-mesh is 2×2 shifted for structures and 3×3 for energies, which are extrapolated from a Gaussian smearing of 0.2 eV. Each energy had a search for lower electronic states. rev-vdW-DF2's also tested for a magnet, and the other methods have spin only where it found one. Wavenumbers are with the slab held still, so by the reduced mass the stretch of a bond to one of its atoms is too low, by up to about half where that atom is much the lighter. Reactants and products are each at their lowest found, and apart, from runs that aren't among those timed here. Free molecules and solids were relaxed in rev-vdW-DF2 too, in cells and meshes of their own, and each method has one cutoff for them and the slab. Atoms count as bonded within 1.22 times the sum of their covalent radii plus 0.1 Å, and hollows of different stacking aren't told apart.", "search": "The learned potential PET-MAD began 18 scans and 40 guesses with the bonds half made, and refined the lowest, which it also tried at 24 other places. Another learned potential climbed from 32 copies of the lowest tops. DFT tried 2 of the lowest paths, and a lower one may exist. Moves between sites and conformers are taken to be faster than the step. One calculator jumped between all these structures, which is the likely cause of any warning on its trajectory's energy.", "known_errors": ["Against 15 barriers of small molecules on Ru, Rh, Ir and NiAl, derived from measurements (three are those of functionals that match molecular beams, one of them RPBE), the mean absolute error was 0.41 eV (46% of the mean size) in rev-vdW-DF2, 0.50 (55%) in r²SCAN+rVV10, 0.35 (39%) in optB88-vdW and 0.16 (18%) in RPBE. On average rev-vdW-DF2 put the 7 from the gas 0.56 eV (77%) too low, the 5 splittings on the surface 0.29 eV (31%) too low and the 3 recombinations 0.28 eV (22%) too high. In rev-vdW-DF2, 29 differences between them of over 0.2 eV (0.87 on average) were 58% off, and 86% had the right sign. So rev-vdW-DF2 missed our pass mark (0.2 eV and 25%, with differences under 50% off and 85% right in sign). RPBE met it. Trends between faces are barely tested. No measured case had a halogen, a precursor or a large ligand, or was on Mo or a silicide.", "A random 162 steps were searched again on PET-MAD alone, about three times as hard and from another seed. In rev-vdW-DF2 its top was over 0.1 eV lower (about 14% of a typical barrier) in 24, and that much higher in 11. Only 10 of the lower ones were converged saddles that lead to the products, and those were at most 0.5 eV lower.", "As a test of the program alone, VASP made r²SCAN+rVV10 single points on the same structures for 1099 steps of smaller fragments without spin. Its barriers differed from our DFT code's by a mean 0.004 eV (0.6% of their mean size), and by at most 0.03."], "outcome": "The top is a saddle that was converged on DFT's forces, with a negative curvature along its mode. DFT relaxations from its two sides gave the structures before and after it. Those could stop at 0.05 eV/Å, so either may be a shelf and no true minimum. The saddle's mode hardly changes the reacting I–I distance, so it's mainly another motion, such as a turn, a slide or an approach to the slab.", "top_above_the_reactants_eV": {"rev-vdW-DF2": 0.06, "r²SCAN+rVV10": 0.07, "optB88-vdW": 0.04, "RPBE": 0.11, "range": "0.07 eV, of values near zero (0.03 eV without RPBE)"}, "top_above_the_free_molecule_eV": {"rev-vdW-DF2": -1.21, "r²SCAN+rVV10": -1.31, "optB88-vdW": -1.26, "RPBE": -0.68, "range": "0.63 eV, 57% of their mean size (0.10 eV without RPBE)", "signs": "agree"}, "reaction_energy_eV": {"rev-vdW-DF2": -1.93, "r²SCAN+rVV10": -2.11, "optB88-vdW": -1.96, "RPBE": -1.86, "range": "0.25 eV, 13% of their mean size (0.18 eV without RPBE)", "signs": "agree"}, "rates": {"about": "By transition-state theory, at kT/h over the highest in free energy of the top and the two sides, with no tunnelling, diffusion or count of equivalent paths. Where two fragments meet, a constant is per site, and is to be multiplied by both coverages. The adsorbate's atoms vibrate harmonically on a rigid slab, with imaginary modes and those under 50 cm⁻¹ raised to that, which understates the entropy of what is loosely bound.", "°C": [200, 300, 400], "forward": {"rev-vdW-DF2_zero_point_change_to_the_top_eV": 0.0, "rev-vdW-DF2_prefactor_over_the_top_at_300_°C_per_s": "1.4e+12", "log10_rate_constant_per_s": {"rev-vdW-DF2": [11.5, 11.7, 11.7], "r²SCAN+rVV10": [11.4, 11.5, 11.6], "optB88-vdW": [11.8, 11.9, 11.9], "RPBE": [11.0, 11.2, 11.3], "range": [0.8, 0.7, 0.6], "range_without_RPBE": [0.4, 0.4, 0.3]}}, "backward": {"rev-vdW-DF2_zero_point_change_to_the_top_eV": -0.01, "rev-vdW-DF2_prefactor_over_the_top_at_300_°C_per_s": "1.9e+12", "log10_rate_constant_per_s": {"rev-vdW-DF2": [-8.8, -5.1, -2.5], "r²SCAN+rVV10": [-10.9, -6.9, -4.0], "optB88-vdW": [-8.9, -5.2, -2.6], "RPBE": [-8.7, -5.0, -2.4], "range": [2.2, 1.9, 1.6], "range_without_RPBE": [2.1, 1.8, 1.5]}}, "from_the_gas": {"about": "Of an ideal gas that is trapped at every collision, and then either leaves or takes this step, on 15 sites a nm².", "collisions_per_site_and_s_at_10_Pa": [5100.0, 4600.0, 4200.0], "log10_chance_per_collision": {"rev-vdW-DF2": [0.0, 0.0, 0.0], "r²SCAN+rVV10": [0.0, 0.0, 0.0], "optB88-vdW": [0.0, 0.0, 0.0], "RPBE": [0.0, 0.0, 0.0], "range": [0.0, 0.0, 0.0], "range_without_RPBE": [0.0, 0.0, 0.0]}}}, "in_rev-vdW-DF2": {"apart": {"I2*": "I to 1 Si", "I*": "I to 1 Si"}, "along_the_path": {"before": {"eV_against_the_top_on_the_structures_mesh": -0.03, "parting_I1–I2_Å": 3.03, "bonded": "I to 1 Si"}, "top": {"eV_against_the_top_on_the_structures_mesh": 0.0, "parting_I1–I2_Å": 3.1, "bonded": "I to 1 Si"}, "after": {"eV_against_the_top_on_the_structures_mesh": -1.9, "parting_I1–I2_Å": 4.62, "bonded": "I to 1 Si (×2)"}}, "at_the_top": {"bonds_to_the_slab_Å": {"I2–Si(s)": [2.5]}, "own_bonds_Å": {"I1–I2": 3.1}, "bader_charge_e": -0.54, "bader_charges_e": {"I1": -0.32, "I2": -0.22}, "work_function_eV": {"clean": 4.58, "with_it": 5.46}, "largest_move_of_a_slab_atom_Å": 0.13, "wavenumbers_cm-1": "12i 4 20 38 95 129", "structure_Å": "I1 0.00 0.00 4.10; I2 1.42 2.08 2.29; Si(s) 0.91 1.34 -0.04"}}, "notes": ["No barrier was sought between the gas and its adsorbed state."], "run_times": ["a search for a fragment's poses with the learned potential PET-MAD (86 atoms): 215 s on 16 vCPUs (AMD EPYC).", "a search for a step's saddles with the learned potential PET-MAD (86 atoms): 950 s on 16 vCPUs (AMD EPYC).", "rev-vdW-DF2 search for a saddle and its ends in our DFT code, with the learned potential PET-MAD choosing the steps, 2 runs (86 atoms): 297 to 1,007 s each on 16 vCPUs (AMD EPYC).", "rev-vdW-DF2 relaxation of a slab in our DFT code (84 atoms): 23 s on 16 vCPUs (AMD EPYC).", "rev-vdW-DF2 single point on a slab in our DFT code, with a search for lower electronic states, 3 runs (84 to 86 atoms): 18 to 341 s each on 16 vCPUs (AMD EPYC).", "r²SCAN+rVV10 single point on a slab in our DFT code, with a search for lower electronic states, 2 runs (84 to 86 atoms): 123 to 202 s each on 16 vCPUs (AMD EPYC).", "optB88-vdW single point on a slab in our DFT code, with a search for lower electronic states, 2 runs (84 to 86 atoms): 34 to 42 s each on 16 vCPUs (AMD EPYC).", "RPBE single point on a slab in our DFT code, with a search for lower electronic states, 2 runs (84 to 86 atoms): 23 to 42 s each on 16 vCPUs (AMD EPYC).", "searches for saddles and their ends with a learned potential, and not DFT (86 atoms): 31 s on one shared H100.", "rev-vdW-DF2 force constants of an adsorbate by finite differences in our DFT code (86 atoms): 201 s on 16 vCPUs (AMD EPYC)."]}